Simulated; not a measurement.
{"formula": "Ba2MnO4", "space_group": "Pnma", "property": "Bader charges", "method": {"name": "r²SCAN+U (U = 1.7 eV on Mn), with Bader's analysis of the density", "program": "our DFT code", "known_error": "In our tests on over 100 crystals, our DFT code's and VASP's mean charges of an element differed by 0.01 e in the median, and by about 0.3 e at most, in perchlorates, where our DFT code's match a calculation with all the electrons."}, "notes": ["Sites are numbered by element in the order of the structure's list, and are given only where an element's atoms differ by 0.05 e or more.", "A Bader charge is not an oxidation state: in a salt it's usually smaller, and in an alloy it also counts how the atoms share the space.", "Our own script averages the atoms' charges, and gives any maximum of the density on a bond between two like atoms of a non-metal or metalloid to those atoms.", "The remaining notes are on the crystal's structure and ground state.", "In our tests on oxides, the gap in r²SCAN with a U missed measured ones by 0.5 eV on average, and was about as often too wide as too narrow.", "r²SCAN+U can choose the wrong magnetic order, or give one to a crystal that really has none."], "caution": "The crystal's structure or ground state is in some doubt; see the notes after the results.", "values": {"mean_charges_e": {"Ba": 1.59, "Mn": 1.8, "O": -1.24}, "charges_of_unlike_sites_e": {"O1": -1.28, "O2": -1.31, "O3": -1.19}, "mean_basin_volumes_Å3": {"Ba": 23.4, "Mn": 8.5, "O": 15.3}}, "structure": {"cell": {"a": 7.669, "b": 5.786, "c": 10.491}, "sites": [["Ba", "4c", 0.0004, 0.25, 0.1977], ["Ba", "4c", 0.3585, 0.25, 0.9172], ["Mn", "4c", 0.288, 0.25, 0.5754], ["O", "4c", 0.0169, 0.25, 0.8919], ["O", "4c", 0.1755, 0.25, 0.4212], ["O", "8d", 0.2011, 0, 0.6418]], "relaxed_in": "r²SCAN+U (U = 1.7 eV on Mn)", "starting_structure": "a guess, made by putting other elements into another crystal's structure, and relaxing or resizing it with learned potentials"}, "ground_state": {"method": "r²SCAN+U", "program": "our DFT code", "energy_above_hull_meV_per_atom": 89, "magnetic_order": "antiferromagnetic"}, "notes_on_the_results": {"notes": ["The remaining notes are on the crystal's structure and ground state.", "The crystal's relaxation moved far from the starting structure.", "The crystal's relaxation began in space group P2_1/c with 28 atoms in the primitive cell, and ended within 0.03 Å of the higher symmetry of space group Pnma.", "Another structure of this formula, one from the Materials Project in space group I4/mmm, lies 62 meV per atom below the crystal."]}, "run_times": {"this_property": ["Our DFT code, r²SCAN+U single point with Bader charges (28 atoms, 90 k-points, spin-polarised): 2.1 min on 16 vCPUs (AMD EPYC)."]}}